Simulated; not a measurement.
{"material": "amorphous Si₆₄P₂₃Al₁₃ oxide", "family": "silicate glasses and oxynitrides", "design": {"base": "Si", "second": "P", "second_percent": 23, "third": "Al", "third_percent": 13, "fourth": null, "fourth_percent": 0, "nitrogen": 0}, "nominal_atomic_percent": {"Al": 4.26, "O": 67.21, "P": 7.54, "Si": 20.98}, "method": "The learned potential PET-MAD-S 1.6 cooled 6 melts of about 101 atoms (starting temperature 4100 to 4500 K) at 90 to 99 K/ps, with its pressure corrected to DFT's, to 45% of their starting temperature, and then to 300 K in a few ps. r²SCAN+rVV10 then relaxed each glass's atoms and volume at 0 K. Springs kept the hot anions from pairing. So fast a quench leaves more disorder than a real glass has, and the composition may really crystallise or unmix. VASP then calculated the cells in r²SCAN+rVV10 at one k-point, without spin. A cell counts as relaxed if no force is over 0.15 eV/Å. A learned potential proposes how the ions follow a strain or a field, and directions in which it slides are pinned. That can leave one cell's modulus a fifth too high. The moduli are Voigt's averages, an upper bound. Neighbours are counted within 1.32 times the cation's usual distance to its three nearest anions, and their means are over the cations. The mean bond length averages each kind of bond's median. The formation energy is from the elements' crystals and molecules, whose runs had their own cutoff and k-meshes, with no correction. The electrons' responses are plain r²SCAN's. The spectrum is of independent electrons on a finer mesh, with the empty bands raised by HSE06's shift. Tauc's line is fitted where α is 30,000 to 200,000 per cm, and no gap is given where it ends well below the cells' lowest transitions. The index is at 633 nm, from ε∞ in a finite field, with that spectrum's dispersion.", "check_against_measurements": {"summary": "Against measurements on dense films and bulk glasses of oxides and oxynitrides, this method's mean error, and its root-mean-square error in a change, were: density 1% low and 5% (45 cases); Young's modulus 18% low and 21% (29 cases); index 1% high and 3% (34 cases); dielectric constant κ 3% low and 37% (76 cases); Tauc gap 13% low and 23% (31 cases, and 1 with no value). Over amorphous materials of all sorts, they were 1% high and 2% for 50 bond lengths, and 1% high and 13% for 53 coordination numbers. No formation energy or thermal conductivity was compared.", "properties": {"density": {"bar": "met", "least_change_taken_as_resolved": "12%"}, "Young's modulus": {"bar": "missed, with an error in a change of 21% (23% among films), against a bar of 11% and 64% for predicting no change", "least_change_taken_as_resolved": "26%"}, "refractive index": {"bar": "missed, with an error in a change of 4.1% among films, against a bar of 3.5% and 19% for predicting no change", "least_change_taken_as_resolved": "7%"}, "dielectric constant κ": {"bar": "missed, with an error in a change of 37% (45% among films), against a bar of 15% and 90% for predicting no change", "least_change_taken_as_resolved": "57%"}, "Tauc gap": {"bar": "missed, with an error in a change of 23%, against a bar of 9% and 39% for predicting no change", "least_change_taken_as_resolved": "26%"}, "mean bond length": {"bar": "missed, with an error in a change of 2.7% among films, against a bar of 2% and 22% for predicting no change", "least_change_taken_as_resolved": "4%"}, "mean coordination number": {"bar": "missed, with an error in a change of 13% (15% among films), against a bar of 10% and 69% for predicting no change", "least_change_taken_as_resolved": "17%"}}}, "density_g_per_cm3": {"mean": 2.33, "standard_error": 0.059, "cells": 6}, "youngs_modulus_gpa": {"mean": 62.685, "standard_error": 5.359, "cells": 6}, "refractive_index": {"mean": 1.485, "standard_error": 0.015, "cells": 4}, "static_dielectric_constant": {"mean": 4.346, "standard_error": 0.187, "cells": 4}, "tauc_gap_ev": {"mean": 7.369, "standard_error": 0.091, "cells": 4}, "mean_coordination": {"mean": 4.035, "standard_error": 0.018, "cells": 6}, "mean_bond_length_angstrom": {"mean": 1.62, "standard_error": 0.001, "cells": 6}, "formation_energy_ev_per_atom": {"mean": -2.805, "standard_error": 0.014, "cells": 6}, "reuss_lower_bound_on_youngs_modulus_gpa": 53.183, "neighbours": {"Al": {"O": {"number": 4.115, "median_distance_angstrom": 1.752}}, "O": {"Al": {"number": 0.264, "median_distance_angstrom": 1.752}, "P": {"number": 0.453, "median_distance_angstrom": 1.543}, "Si": {"number": 1.251, "median_distance_angstrom": 1.62}}, "P": {"O": {"number": 4.0, "median_distance_angstrom": 1.543}}, "Si": {"O": {"number": 4.032, "median_distance_angstrom": 1.62}}}, "spectrum": {"note": "Near and below the gap it includes the defect states that so fast a quench leaves.", "photon_energy_ev": [6.4, 6.9, 7.4, 7.9, 8.4, 8.9, 9.4, 9.9, 10.4], "epsilon_2": [0.009, 0.017, 0.036, 0.081, 0.16, 0.311, 0.502, 0.803, 1.194]}, "notes_on_the_results": {"remarks": ["HSE06's highest filled and lowest empty levels at Γ, which may be a defect's, lie 5.39, 6.21, 6.31, 5.17 eV apart in the cells. It puts the six levels on each side of the gap 1.13 eV further apart, on average, than r²SCAN does.", "Tauc's line is fitted to the cells' mean r²SCAN spectrum of independent electrons, raised by that much, where α is 30,000 to 200,000 cm⁻¹. α first reaches 10,000 cm⁻¹ at 7.50 eV and 100,000 cm⁻¹ at 9.15 eV.", "The cells' own indices are 1.511, 1.450, 1.510, 1.470, and those cells' mean density is 2.328 g/cm³."]}, "run_times": ["melt and quench on the learned potential PET-MAD-S 1.6 (with VASP's single points, to correct its pressure), 6 runs (100 to 101 atoms): 6,013 to 10,061 s each on 4 vCPUs (AMD EPYC, Intel Xeon).", "r²SCAN+rVV10 relaxation in VASP, 6 runs (100 to 101 atoms): 260 to 424 s each on 16 vCPUs (AMD EPYC, Intel Xeon).", "r²SCAN response to a field in VASP, 4 runs (100 to 101 atoms): 620 to 3,693 s each on 16 vCPUs (AMD EPYC, Intel Xeon).", "r²SCAN+rVV10 force constants in VASP, 4 runs (100 to 101 atoms): 391 to 942 s each on 16 vCPUs (AMD EPYC).", "r²SCAN+rVV10 elastic constants in VASP, 6 runs (100 to 101 atoms): 615 to 5,719 s each on 16 vCPUs (AMD EPYC, Intel Xeon).", "HSE06 levels in VASP, 4 runs (100 to 101 atoms): 122 to 150 s each on 16 vCPUs (AMD EPYC, Intel Xeon).", "r²SCAN optical spectrum in VASP, 4 runs (100 to 101 atoms): 339 to 977 s each on 16 vCPUs (AMD EPYC, Intel Xeon).", "r²SCAN response to a field in VASP (again, by damped steps, as the Born charges had missed their sum rule), 2 runs (100 to 101 atoms): 1,234 to 1,350 s each on 16 vCPUs (AMD EPYC)."]}